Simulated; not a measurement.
{"film": "amorphous In–Ga oxide (In:Ga = 1:5)", "defect": "an oxygen vacancy", "series": "Oxygen vacancies in amorphous In–Ga oxide (In:Ga = 1:5), from site to site", "method": "Plane-wave PAW DFT in our DFT code, at the one k-point (¼, ¼, ¼) and at the film's own fixed lattice. r²SCAN found the structures, with the middle of a smooth cutoff at 330 eV in the searches and then at 540 eV. HSE06, DD-PBE0 and HISS are single points at those structures, at 510 eV. DD-PBE0 has 1/ε∞ = 0.298 of exact exchange, by the film's calculated ε∞, and HISS is a double range-separated hybrid. An even number of electrons was relaxed without spin, and then tested for a lower magnetic state in r²SCAN, but in the hybrids only at saddles with a narrow gap. \"HSE06, relaxed\" is no single point, but has each structure converged again in HSE06. At each charge DFT relaxed starting structures about the site, and for a full shell that stayed there a learned potential proposed more. The lowest form at the site was taken, which needn't be the lowest in the cell. Where hops were searched, it then settled, step by step, into any lower minimum that it reaches with its electrons kept, either over less than 0.2 eV or, if that minimum is no hop away, by a way no higher than its lowest hop. Values are for the settled form unless they say otherwise. A vacancy lies at that O site of the perfect film which is left over when all O are matched to those by the least movement, so it can move while trapped electrons stay on some of the same metals. An ionised one often settles at another site, and its main level then includes that move. Annealing, which wasn't done, would let an ionised one find lower sites and the glass close up further about it, and so raise its levels. A formation energy has the Fermi level at the conduction edge, counts O from ½O₂ and H from ½H₂ at rest, and has Kumagai and Oba's correction for a charge's images. A level (q/q′) is the Fermi level at which those charges tie. Levels are counted from the same method's conduction edge in the perfect cell, with its atoms at rest, so a negative one is in the gap and a positive one in the band. That edge is at Γ, from a 2×2×2 mesh. Electrons that spread over more than a quarter of the atoms are the band's, and give no value. Atoms' shares and charges, lengths and harmonic wavenumbers are r²SCAN's. A free energy adds the ideal gas and three modes for each atom that comes or goes, and no other change in the film's vibrations or edges. To see whether the glass itself had relaxed, each full shell's form was undone, with any missing O put back in the best of up to 25 holes. A form one hop away wasn't, and may include such a gain. It's the end of one of the lowest few hops, and others may end lower. In, Ga and Zn count as bonded to O within 2.65, 2.35 and 2.5 Å, and to H within 2.45, 2.2 and 2.25. A bond to O is broken or made if it passes that by 0.15 Å on both sides. Coordinates are in Å from the O, the vacant site, the H or the middle of two H.", "film's_making": "The film is modelled by 8 cubic, periodic and stoichiometric cells of 180 atoms, with no surface and no hydrogen of their own. A learned potential cooled each from a melt, at 10 K/ps from 1,900 to 700 K, at no pressure. r²SCAN relaxed the cells to zero pressure, though a cube keeps a shear stress of about 1 GPa, and aged them: it put a vacancy (neutral, and +2) or a proton at each O, or a hydride beside each metal atom, relaxed, undid that and relaxed again, and kept any form that was over 0.04 eV lower with no O–O or metal–metal bond. A wider search can still find lower ones. A sputtered or ALD film isn't made so, and its structure may differ.", "known_errors": "At 34 sites r²SCAN's search was repeated with twice the effort and another seed. Of their 60 forms, 49 kept their energy within 0.05 eV. Seven came out lower, by up to 0.4 eV (about 30% of r²SCAN's gap), and four higher, by up to 0.75. Forms in five compositions were relaxed again in cells eight times as large, in r²SCAN at the lower cutoff and with no new search. Some bare vacancies then gave their electrons to the band, and fell by 0.4 to 1.5 eV (30% of r²SCAN's gap or more), so the small cell can hold forms that a film wouldn't. They were all three neutral ones whose filled level lay within 0.3 eV of the conduction edge, three of 13 from there to 0.7, and seven of nine at +1 within 0.6, but none of 13 deeper forms. With electrons kept at the defect, 39 levels moved by 0.05 eV (root mean square; 4% of that gap), and 81 formation energies by 0.06, but 20 others, in which more than five atoms move over 0.5 Å, by 0.18 (15%). At the same structures, 16 r²SCAN levels differed in VASP by 0.04 eV, and 40 formation energies by 0.07 (root mean squares; 3 and 5% of the gap). From each method's conduction edge, 29 levels lay on average 0.57 eV higher in r²SCAN than in the RPA with G₀W₀'s edge, and 0.40 higher in HSE06 (19 and 14% of G₀W₀'s gap). DD-PBE0's and HISS's differed from the RPA's by 2 and 5% of it (root mean squares), though their gaps are 17% wider. Where the ionised vacancy barely stays at its site, how far it settles depends on the search. ", "lab_check": "We found no measured thermodynamic level or formation energy of this defect in an amorphous film, so those and their trends with composition are unchecked. In crystalline ZnO, each method makes the vacancy deep, with no stable +1 charge, as is observed. Its filled level's depth there was 32% (1.0 eV) less than its absorption peak's energy in HSE06, which misses our bar of 0.8 eV, and 9 to 11% less in DD-PBE0 and HISS. With no bar set, 53 neutral vacancies' filled levels in amorphous InGaZnO₄ were compared with the mean optical depths of states in two sorts of transistor, which were put down to vacancies only by comparison with DFT. On average HSE06's were 17 and 31% too shallow, DD-PBE0's 36 and 13% too deep, and HISS's within 15%. HSE06's gap of amorphous InGaZnO₄ is 21% under measured ones, and DD-PBE0's and HISS's are 8 to 9% over.", "cell": {"atoms": "In12 Ga60 O108", "side_Å": 12.98, "film's_density_g/cm³": 5.5}, "site": "cell 2, site 84 (In2Ga2), an O that was chosen at random, apart from its cell's others", "that_O_in_the_perfect_film": {"its_metals_(and_how_many_O_each_has)": "Ga at 1.97 Å (6 O), In at 2.15 Å (6 O), In at 2.17 Å (6 O), Ga at 2.22 Å (5 O)", "Bader_charge_e": -1.31, "electron's_potential_energy_over_the_mean_at_O_eV": 0.22, "atoms_within_3.5_Å_xyz": "O 0.00 0.00 0.00; Ga 1.50 -0.94 0.87; In -0.88 1.07 1.65; In 1.35 1.56 -0.67; Ga -0.96 -1.94 -0.47; O 0.39 -2.42 0.81; O 0.86 -0.06 2.61; O 2.59 0.65 0.77; O 2.04 -1.44 -1.32; O -2.25 1.71 0.17; O -2.62 -1.29 -0.19; O 0.71 0.74 -2.82; O 0.93 2.60 1.28; Ga 0.91 -1.12 -2.74; O -0.65 -2.00 -2.31; In -1.39 2.09 -2.20; O 0.24 3.08 -1.57"}, "cell's_gap_eV": {"r²SCAN": 2.07, "HSE06": 3.18, "DD-PBE0": 4.38, "HISS": 4.22, "HSE06, relaxed": 3.21}, "calculated_static_permittivity_in_the_correction": 11.8, "charges": [{"charge": "+2", "starting_structures": "29, of which 5 went to another place or bonding", "film's_change": {"furthest_move": "Ga by 1.29 Å", "move_over_0.5_Å": "4 Ga, 1 In and 2 O", "bonds_broken": "1 In–O and 4 Ga–O", "bonds_made": "1 In–O and 3 Ga–O"}, "atoms_within_3.5_Å_xyz": "Ga 1.61 -1.10 0.47; In -0.88 1.18 1.84; O 0.40 -2.34 0.80; O 2.38 0.57 0.60; O -2.00 1.62 0.13; O 0.74 0.03 2.62; O 1.98 -1.51 -1.41; O 0.62 0.74 -2.82; In 1.82 2.35 -0.45; O 0.88 2.54 1.48; Ga 0.82 -1.11 -2.83; O -2.79 -1.45 -0.34; In -1.22 2.02 -2.24; O -0.80 -1.95 -2.65; Ga -1.78 -2.60 -1.25", "formation_energy_eV": {"r²SCAN": 4.73, "HSE06": 4.91, "DD-PBE0": 5.94, "HISS": 5.9, "HSE06, relaxed": 4.95}, "of_which_the_images'_correction_in_r²SCAN_eV": 0.47, "a_lower_form_one_hop_away": {"hop": "the vacancy moves", "barrier_in_r²SCAN_eV": 0.3, "formation_energy_eV": {"r²SCAN": 3.95, "HSE06": 4.12, "DD-PBE0": 5.13, "HISS": 5.01, "HSE06, relaxed": 4.14}}}, {"charge": "+1", "starting_structures": "3, of which 1 gave electrons to the conduction band", "trapped_electrons": {"of_the_highest_filled_level": "In with 5 O has 17% (and gains 0.28 e), In with 5 O has 15% (and gains 0.26 e), Ga with 5 O has 6% (and gains 0.11 e)", "closest_of_those_metals": "In–Ga at 3.07 Å, against 2.94 in the perfect film"}, "film's_change": {"furthest_move": "Ga by 0.36 Å"}, "trapped_electrons'_Kohn–Sham_level_eV": {"r²SCAN": -0.9, "HSE06": -1.43, "DD-PBE0": -2.45, "HISS": -1.95, "HSE06, relaxed": -1.44}, "formation_energy_eV": {"r²SCAN": 4.6, "HSE06": 4.6, "DD-PBE0": 5.17, "HISS": 5.34, "HSE06, relaxed": 4.61}, "of_which_the_images'_correction_in_r²SCAN_eV": 0.13}, {"charge": "0", "starting_structures": "37", "trapped_electrons": {"of_the_highest_filled_level": "In with 4 O has 18% (and gains 0.53 e), In with 5 O has 17% (and gains 0.49 e)", "closest_of_those_metals": "In–In at 2.94 Å, against 3.26 in the perfect film"}, "film's_change": {"furthest_move": "Ga by 0.31 Å"}, "atoms_within_3.5_Å_xyz": "In 1.18 1.53 -0.51; In -0.86 1.00 1.54; Ga 1.55 -0.94 1.00; O 0.36 -2.33 0.69; Ga -1.10 -2.21 -0.56; O 2.01 -1.36 -1.30; O 0.86 -0.18 2.63; O 2.58 0.65 0.85; O -2.33 1.68 0.13; O -2.60 -1.30 -0.19; O 0.60 0.73 -2.80; Ga 0.89 -1.11 -2.74; O -0.67 -2.02 -2.34; O 1.11 2.76 1.36; In -1.38 2.08 -2.23; O 0.21 3.11 -1.56", "trapped_electrons'_Kohn–Sham_level_eV": {"r²SCAN": -0.83, "HSE06": -1.42, "DD-PBE0": -2.42, "HISS": -1.9, "HSE06, relaxed": -1.52}, "formation_energy_eV": {"r²SCAN": 4.13, "HSE06": 3.82, "DD-PBE0": 3.9, "HISS": 4.17, "HSE06, relaxed": 3.81}, "a_lower_form_one_hop_away": {"hop": "the vacancy moves", "barrier_in_r²SCAN_eV": 1.68, "formation_energy_eV": {"r²SCAN": 3.66, "HSE06": 3.48, "DD-PBE0": 3.6, "HISS": 3.96, "HSE06, relaxed": 3.48}}}], "level_(+2/0)_from_the_conduction_edge_eV": {"r²SCAN": -0.3, "HSE06": -0.54, "DD-PBE0": -1.02, "HISS": -0.87, "HSE06, relaxed": -0.57}, "that_level_with_the_lower_forms_one_hop_away_eV": {"r²SCAN": -0.14, "HSE06": -0.32, "DD-PBE0": -0.77, "HISS": -0.53, "HSE06, relaxed": -0.33}, "stable_charge_at_the_conduction_edge,_before_any_hop": {"r²SCAN": "0", "HSE06": "0", "DD-PBE0": "0", "HISS": "0", "HSE06, relaxed": "0"}, "those_methods_agree_on_it": true, "levels_with_every_charge_at_the_chosen_site_eV": {"(+2/+1)": {"r²SCAN": -0.12, "HSE06": -0.31, "DD-PBE0": -0.77, "HISS": -0.57, "HSE06, relaxed": -0.33}, "(+1/0)": {"r²SCAN": -0.47, "HSE06": -0.78, "DD-PBE0": -1.27, "HISS": -1.16, "HSE06, relaxed": -0.81}}, "correlation_energy_U_there,_the_second_electron's_level_less_the_first's_eV": {"r²SCAN": -0.35, "HSE06": -0.47, "DD-PBE0": -0.5, "HISS": -0.6, "HSE06, relaxed": -0.47}, "notes": ["At charge +2, the film doesn't go back once the defect is undone, but in r²SCAN stays 0.47 eV over where it began."], "note_on_the_runs": "A run of rough relaxations has up to four, with the time of all and the steps of the longest.", "run_times": ["rough r²SCAN relaxations of a search, in our DFT code, 30 runs (179 to 180 atoms): 94 to 1,953 s each on 4 vCPUs (AMD EPYC, Intel Xeon).", "relaxations with a learned potential, and not DFT, 2 runs (179 atoms): 9 s each on one shared H100.", "r²SCAN relaxation and single point, in our DFT code, 5 runs (179 to 180 atoms): 278 to 927 s each on 8 vCPUs (Intel Xeon).", "single points in HSE06, DD-PBE0, HISS, with the search for lower states, in our DFT code, 4 runs (179 to 180 atoms): 43 to 199 s each on one H100.", "HSE06 relaxation and single point, in our DFT code, 4 runs (179 to 180 atoms): 23 to 71 s each on one H100.", "the molecule O₂ in each method, in our DFT code (2 atoms): 52 s on one H200.", "r²SCAN force constants by finite differences, in our DFT code (180 atoms): 581 s on 8 vCPUs (Intel Xeon).", "single points in r²SCAN, HSE06, DD-PBE0, HISS, with the search for lower states, in our DFT code (180 atoms): 142 s on one H100.", "single points in HSE06, with the search for lower states, in our DFT code (180 atoms): 39 s on one H100."]}